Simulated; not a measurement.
{"formula": "Fe3Ni2", "space_group": "P4/mmm", "property": "Raman spectrum", "method": {"name": "harmonic modes at Γ, from force constants by displacements in r²SCAN", "program": "The DFT code, with our own scripts for the modes and their symmetries", "known_error": "In our tests on 8 metals, half of 23 measured Raman lines were met within 2.1%, but three were 13 to 15% off."}, "notes": ["The lines' areas aren't calculated.", "Scattering by magnons is left out.", "The k-points can move a metal's low modes far: in our tests a denser mesh raised one by half in one metal, and made a large imaginary one real in another.", "The remaining notes are on the crystal's structure and ground state.", "r²SCAN puts the magnetic metals Cr, Fe and Co too low in energy beside many of their compounds, so one that has been made can seem unstable, most of all where that element is among its competing phases.", "r²SCAN can give a metal moments that are too large, or that the real one lacks, and can choose the wrong order."], "caution": "Some of these results are doubtful; see the notes after them.", "structure": {"cell": {"a": 2.504, "c": 18.058}, "sites": [["Fe", "1a", 0, 0, 0], ["Fe", "1d", 0.5, 0.5, 0.5], ["Fe", "2g", 0, 0, 0.1965], ["Fe", "2g", 0, 0, 0.3924], ["Ni", "2h", 0.5, 0.5, 0.0981], ["Ni", "2h", 0.5, 0.5, 0.2947]], "relaxed_in": "r²SCAN", "starting_structure": "a calculated one from the Materials Project"}, "values": {"lines_allowed_by_symmetry": 8, "strongest_line_cm-1": null, "strongest_line_percent_of_area": null, "strongest_line_efficiency_1e-9_per_cm_per_sr": null, "total_efficiency_1e-9_per_cm_per_sr": null, "lines": [{"frequency_cm-1": 54, "symmetry": "Eg", "kinetic_energy_and_motion": "Fe 51%, Ni 49%"}, {"frequency_cm-1": 99, "symmetry": "A1g", "kinetic_energy_and_motion": "Ni 55%, Fe 45%"}, {"frequency_cm-1": 118, "symmetry": "Eg", "kinetic_energy_and_motion": "Ni 60%, Fe 40%"}, {"frequency_cm-1": 169, "symmetry": "Eg", "kinetic_energy_and_motion": "Fe 56%, Ni 44%"}, {"frequency_cm-1": 186, "symmetry": "A1g", "kinetic_energy_and_motion": "Ni 70%, Fe 30%"}, {"frequency_cm-1": 202, "symmetry": "Eg", "kinetic_energy_and_motion": "Fe 53%, Ni 47%"}, {"frequency_cm-1": 256, "symmetry": "A1g", "kinetic_energy_and_motion": "Fe 69%, Ni 31%"}, {"frequency_cm-1": 293, "symmetry": "A1g", "kinetic_energy_and_motion": "Fe 55%, Ni 45%"}], "optical_modes_by_where_symmetry_allows_them": {"Raman": "4A1g + 4Eg", "infrared": "5A2u + 5Eu"}}, "ground_state": {"method": "r²SCAN", "program": "dft", "energy_above_hull_meV_per_atom": 18, "magnetic_order": "ferromagnetic"}, "notes_on_the_results": {"notes": ["In r²SCAN the crystal has no gap, so any laser would be in resonance.", "Its harmonic spectrum, by frozen waves, has a mode of 20i cm⁻¹ at X, so the crystal may distort at 0 K, and all of this is for the undistorted structure. r²SCAN can invent an imaginary mode in a magnetic metal: in our test it gave a stable ferromagnet (hcp Co) a large one, in two programs."]}, "run_times": {"this_property": ["r²SCAN finite-difference Γ-point phonons with their ground state (10 atoms, 784 k-points, spin-polarised): 8.8 min on 16 vCPUs (AMD EPYC)."]}}